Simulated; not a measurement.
{"formula": "TlSrPO4", "space_group": "P2_1/m", "property": "spin–orbit splittings at the band edges", "method": {"name": "r²SCAN with spin–orbit coupling", "program": "dft", "known_error": "In our tests on 11 semiconductors with no atom heavier than tellurium, r²SCAN's split-off energies were typically 5% under the measured ones (in Carrier and Wei, arXiv:cond-mat/0403409), while its gaps are usually too narrow, and its spin splittings have had only one test against measurement (Sakano et al., arXiv:1205.3005)."}, "notes": ["The bands, and so the gap, were made self-consistent with spin–orbit coupling, with no atom moved.", "The crystal has an inversion, which with time reversal keeps every level twofold, so no band's spins are split.", "Coordinates of k are in the reciprocal axes of the conventional cell.", "The remaining notes are on the crystal's structure and ground state.", "The gap in r²SCAN+rVV10 is typically 20 to 30% too narrow, by our tests.", "With spin–orbit coupling a gap in r²SCAN+rVV10 is usually too narrow, so it needn't be nearer the real one than the gap without."], "structure": {"cell": {"a": 6.137, "b": 5.413, "c": 7.454, "beta": 105.77}, "sites": [["Tl", "2e", 0.25, 0.25, 0.0832], ["Sr", "2e", 0.2484, 0.25, 0.5865], ["P", "2e", 0.7708, 0.25, 0.6625], ["O", "2e", 0.6312, 0.25, 0.8055], ["O", "2e", 0.6118, 0.25, 0.4617], ["O", "4f", 0.0733, 0.5199, 0.3106]], "relaxed_in": "r²SCAN+rVV10", "starting_structure": "a calculated one from the Alexandria database"}, "values": {"r²SCAN_gap_without_the_coupling_eV": 4.71, "r²SCAN_gap_with_the_coupling_eV": 4.49, "valence_top_at": "near k = (0.33, 0.42, 0.29)", "conduction_bottom_at": "near k = (0.5, 0.46, 0)", "valence_spin_splitting_meV": 0, "valence_spin_splitting_coefficient_α_eV_Å": 0, "conduction_spin_splitting_meV": 0, "conduction_spin_splitting_coefficient_α_eV_Å": 0}, "ground_state": {"method": "r²SCAN+rVV10", "program": "dft", "energy_above_hull_meV_per_atom": 84, "magnetic_order": "none"}, "notes_on_the_results": {"notes": ["Without the coupling, neither edge is a threefold level that lies clear of the other bands, so no split-off energy is given."]}, "run_times": {"this_property": ["r²SCAN single point, 2 runs (14 atoms): 8 s (36 k-points) and 18 s (160 k-points) on 4 vCPUs (Intel Xeon).", "r²SCAN single point with band energies (14 atoms, 36 k-points, bands at 101 k-points): 14 s on 16 vCPUs (Intel Xeon).", "r²SCAN single point with band energies, 2 runs (14 atoms, 36 k-points): 13 s (bands at 50 k-points) and 13 s (bands at 9 k-points) on 4 vCPUs (Intel Xeon).", "r²SCAN+SOC single point with band energies (14 atoms, 36 k-points, with a search for the band edges over many further k-points): 15 s on 16 vCPUs (Intel Xeon).", "Together these used 11 vCPU-minutes."]}}